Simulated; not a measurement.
{"material": "Ti₅Si₃ on H-terminated diamond(001)", "family": "contacts to diamond", "design": {"semiconductor": "diamond", "face": "(001)", "contact": "Ti5Si3", "termination": "H"}, "name": "Ti₅Si₃ on H-terminated diamond(001)", "semiconductor": "diamond", "semiconductor_face": "(001)", "contact": "Ti5Si3", "contact_structure": "Mn₅Si₃ type", "contact_space_group": "P6_3/mcm", "spin": "none, so any magnetic order is left out", "terminating_element": "H", "segregated_element": null, "method": "Periodic cells of alternating semiconductor and contact, each with two interfaces and its own orientation of the contact, which takes the strain. The learned potential PET-MAD chose each cell's endings and arrangement. Our DFT code then relaxed all but the semiconductor's middle in r²SCAN (PAW, 480 eV). A barrier joins r²SCAN's Fermi level to the bulk's HSE06 band edges through the electrostatic potential in that middle, with spin–orbit coupling in the valence edge. It and the interface energy are means of the cell's two interfaces. The interface energy is against the bulk semiconductor and the strained contact, whose strain energy is the learned potential's, at the chemical potentials given, which are in the middle of any range that is left free, and against the pure element for any added atoms. That with no reservoir has each cell at the potentials that favour it least, of those that the two crystals allow. A relaxation has settled once its forces are under 0.12 eV/Å and the next step promises under 0.03 eV, or once they are under 0.35 eV/Å and two steps have gained under 0.03 eV.", "check_against_measurements": {"summary": "This method failed its comparison with measurements on such contacts. Against published hole barriers of 38 contacts on bare or terminated diamond, it was 0.62 eV off (root mean square), and 0.31 eV too high on average. The difference between two contacts or terminations was 0.66 eV off, which ties with the 0.67 eV of predicting none. Compounds and interface energies are unchecked. That comparison came before terminated faces were made to keep their order, and a rerun of most of those cases was no better. The calculated gap is 5.30 eV, against a measured 5.47 (as quoted by Baumann and Nemanich, Journal of Applied Physics 83, 2072, 1998). So these values are this method's, and aren't known to be a real contact's.", "properties": {}}, "notes": ["with one cell, the barrier is that of the arrangement found, and another search could give a different one", "every interface is clean and at 0 K; the search lets the outer 3 to 4 Å of each crystal mix, which for a reactive metal can take up most or all of the contact, as that may be only 11 Å thick", "the search is short and can miss the lowest arrangement, and the barriers have no image lowering or band bending", "the k-mesh is shifted to leave out the zone's centre, so states at a band's very edge aren't sampled; a negative barrier means that the Fermi level lies in the band, and its size is rough", "VASP supplied the band edges' small steps from the k-mesh to the true extrema, and the spin–orbit shift", "each face has one terminating atom for each of its outer atoms, and the search favoured arrangements that keep that layer on it under the contact"], "caution": "Some of these results are doubtful; see the notes after them.", "electron_barrier_eV": 4.86, "hole_barrier_eV": 0.43, "hse06_band_gap_eV": 5.3, "interface_energy_J_per_m2": 2.35, "interface_energy_with_no_reservoir_J_per_m2": 2.54, "values_are": "means over the cells", "cells_without_a_result": 0, "barrier_standard_error_eV": 0.14, "barrier_standard_error_is": "from the 0.14 eV by which such a contact's cells usually scatter", "chemical_potentials_against_the_elements_eV": {"C": 0.0, "Ti": -0.65, "Si": -1.08}, "cells": [{"contact_face": "(10-10)", "contact_strains_percent": [1.5, -1.5], "area_angstrom2": 38.0, "formula": "C132H12Si14Ti22", "electron_barrier_eV": 4.86, "hole_barrier_eV": 0.43, "interface_energy_J_per_m2": 2.35, "k_mesh": [6, 4, 1], "largest_force_eV_per_angstrom": 0.271, "relaxation_settled": true, "thickest_mixed_layer_angstrom": 0.0, "contact_atoms": 36, "contact_atoms_over_3.6_angstrom_from_the_semiconductors": 36, "structure_from_the_learned_potential": {"lattice_angstrom": [[5.035, 0.0, 0.0], [0.0, 7.553, 0.0], [0.302, 1.223, 39.63]], "species": ["Si", "Si", "Ti", "Ti", "Ti", "Ti", "Ti", "Ti", "Si", "Si", "H", "H", "H", "H", "H", "H", "C", "C", "C", "C", "C", "C", "C", "C", "C", "C", "C", "C", "C", "C", "C", "C", "C", "C", "C", "C", "C", "C", "C", "C", "C", "C", "C", "C", "C", "C", "C", "C", "C", "C", "C", "C", "C", "C", "C", "C", "C", "C", "C", "C", "C", "C", "C", "C", "C", "C", "C", "C", "C", "C", "C", "C", "C", "C", "C", "C", "C", "C", "C", "C", "C", "C", "C", "C", "C", "C", "C", "C", "C", "C", "C", "C", "C", "C", "C", "C", "C", "C", "C", "C", "C", "C", "C", "C", "C", "C", "C", "C", "C", "C", "C", "C", "C", "C", "C", "C", "C", "C", "C", "C", "C", "C", "C", "C", "C", "C", "C", "C", "C", "C", "C", "C", "C", "C", "C", "C", "C", "C", "C", "C", "C", "C", "C", "C", "C", "C", "C", "C", "H", "H", "H", "H", "H", "H", "Si", "Si", "Ti", "Ti", "Ti", "Ti", "Ti", "Ti", "Si", "Si", "Si", "Si", "Ti", "Ti", "Ti", "Ti", "Si", "Si", "Ti", "Ti", "Ti", "Ti", "Ti", "Ti", "Si", "Si"], "cartesian_positions_angstrom": [[4.942, 3.994, -15.479], [2.43, 1.033, -15.48], [1.167, 6.29, -15.091], [3.685, 6.29, -15.081], [4.947, 1.566, -14.541], [2.423, 3.464, -14.539], [2.436, 0.56, -13.045], [4.937, 4.468, -13.044], [4.957, 7.139, -12.92], [2.414, 5.457, -12.91], [3.792, 6.291, -9.823], [1.246, 6.285, -9.825], [1.246, 1.243, -9.832], [3.8, 1.246, -9.83], [3.792, 3.773, -9.833], [1.253, 3.771, -9.826], [0.816, 6.288, -8.822], [4.234, 1.25, -8.827], [4.23, 3.769, -8.829], [4.234, 6.288, -8.823], [0.813, 1.25, -8.827], [0.813, 3.771, -8.824], [1.167, 5.029, -8.014], [3.877, 5.028, -8.015], [3.875, 7.547, -8.015], [1.168, 2.509, -8.019], [1.168, 7.547, -8.018], [3.874, 2.509, -8.017], [2.521, 5.028, -7.208], [2.521, 2.511, -7.208], [2.519, 7.546, -7.205], [5.042, 7.548, -7.027], [5.04, 5.03, -7.022], [5.04, 2.512, -7.028], [2.519, 3.771, -6.284], [2.516, 1.251, -6.28], [2.516, 6.288, -6.28], [0.0, 3.768, -6.175], [5.038, 1.254, -6.175], [5.038, 6.29, -6.175], [3.76, 3.772, -5.339], [1.275, 3.771, -5.338], [1.275, 1.257, -5.336], [3.762, 6.29, -5.339], [3.763, 1.256, -5.338], [1.275, 6.288, -5.336], [1.272, 2.514, -4.445], [3.763, 2.515, -4.449], [3.762, 5.03, -4.45], [1.273, 5.03, -4.447], [3.764, 7.549, -4.448], [1.272, 7.548, -4.45], [2.518, 0.0, -3.561], [2.518, 2.518, -3.561], [2.518, 5.036, -3.561], [0.0, 0.0, -3.561], [0.0, 2.518, -3.561], [0.0, 5.036, -3.561], [2.518, 1.259, -2.67], [2.518, 3.777, -2.67], [2.518, 6.294, -2.67], [0.0, 1.259, -2.67], [0.0, 3.777, -2.67], [5.036, 6.294, -2.67], [3.777, 6.294, -1.78], [3.777, 1.259, -1.78], [3.777, 3.777, -1.78], [1.259, 6.294, -1.78], [1.259, 1.259, -1.78], [1.259, 3.777, -1.78], [3.777, 7.553, -0.89], [3.777, 2.518, -0.89], [3.777, 5.036, -0.89], [1.259, 7.553, -0.89], [1.259, 2.518, -0.89], [1.259, 5.036, -0.89], [0.0, 5.036, 0.0], [0.0, 0.0, 0.0], [0.0, 2.518, 0.0], [2.518, 5.036, 0.0], [2.518, 0.0, 0.0], [2.518, 2.518, 0.0], [0.0, 6.294, 0.89], [0.0, 1.259, 0.89], [0.0, 3.777, 0.89], [2.518, 6.294, 0.89], [2.518, 1.259, 0.89], [2.518, 3.777, 0.89], [1.259, 3.777, 1.78], [1.259, 6.294, 1.78], [1.259, 1.259, 1.78], [3.777, 3.777, 1.78], [3.777, 6.294, 1.78], [3.777, 1.259, 1.78], [1.259, 5.036, 2.67], [1.259, 7.553, 2.67], [1.259, 2.518, 2.67], [3.777, 5.036, 2.67], [3.777, 7.553, 2.67], [3.777, 2.518, 2.67], [2.518, 2.518, 3.561], [2.518, 5.036, 3.561], [2.518, 0.0, 3.561], [5.036, 2.518, 3.561], [5.036, 5.036, 3.561], [5.036, 0.0, 3.561], [2.517, 3.777, 4.445], [2.514, 6.294, 4.447], [2.515, 1.259, 4.446], [5.033, 6.294, 4.452], [5.036, 3.777, 4.456], [5.034, 1.259, 4.451], [3.762, 3.774, 5.338], [3.763, 6.294, 5.337], [1.273, 3.777, 5.34], [1.267, 6.294, 5.339], [1.269, 1.256, 5.338], [3.764, 1.258, 5.336], [3.759, 5.035, 6.226], [1.274, 2.515, 6.229], [3.762, 2.515, 6.226], [1.274, 7.552, 6.23], [1.27, 5.036, 6.23], [3.76, 7.553, 6.226], [5.032, 2.517, 7.069], [-0.003, 5.034, 7.069], [5.035, 7.553, 7.066], [2.52, 2.521, 7.171], [2.518, 7.554, 7.171], [2.514, 5.036, 7.17], [5.033, 3.776, 7.921], [-0.002, 1.258, 7.919], [5.035, 6.295, 7.919], [2.516, 1.26, 8.095], [2.516, 6.295, 8.096], [2.52, 3.779, 8.099], [3.867, 1.257, 8.907], [1.163, 6.299, 8.908], [1.163, 1.262, 8.904], [3.872, 3.776, 8.912], [3.869, 6.298, 8.907], [1.164, 3.779, 8.91], [4.227, 0.001, 9.718], [4.223, 2.516, 9.723], [0.811, 0.004, 9.718], [4.224, 5.04, 9.718], [0.805, 5.038, 9.72], [0.805, 2.518, 9.715], [3.794, 0.006, 10.721], [3.792, 2.506, 10.73], [1.248, 5.044, 10.722], [1.234, 2.517, 10.72], [3.785, 5.046, 10.72], [1.239, 0.005, 10.723], [2.732, 6.675, 13.782], [0.196, 0.816, 13.798], [0.214, 5.702, 13.908], [2.716, 1.777, 13.911], [2.728, 4.687, 15.408], [0.206, 2.794, 15.413], [1.467, 7.515, 15.953], [3.984, 7.515, 15.96], [2.725, 2.257, 16.344], [0.209, 5.221, 16.344], [2.727, 6.025, 17.725], [0.21, 1.45, 17.726], [3.986, 3.739, 18.106], [1.467, 3.739, 18.107], [2.726, 0.89, 18.657], [0.21, 6.587, 18.66], [2.726, 2.914, 20.248], [0.211, 4.56, 20.249], [2.728, 5.609, 20.251], [0.207, 1.869, 20.251], [2.725, 0.888, 21.84], [0.208, 6.584, 21.842], [3.987, 3.738, 22.389], [1.468, 3.737, 22.392], [0.207, 1.448, 22.773], [2.729, 6.024, 22.774]]}, "structure_relaxed_in_r2scan": {"lattice_angstrom": [[5.035, 0.0, 0.0], [0.0, 7.553, 0.0], [0.304, 1.221, 39.628]], "species": ["Si", "Si", "Ti", "Ti", "Ti", "Ti", "Ti", "Ti", "Si", "Si", "H", "H", "H", "H", "H", "H", "C", "C", "C", "C", "C", "C", "C", "C", "C", "C", "C", "C", "C", "C", "C", "C", "C", "C", "C", "C", "C", "C", "C", "C", "C", "C", "C", "C", "C", "C", "C", "C", "C", "C", "C", "C", "C", "C", "C", "C", "C", "C", "C", "C", "C", "C", "C", "C", "C", "C", "C", "C", "C", "C", "C", "C", "C", "C", "C", "C", "C", "C", "C", "C", "C", "C", "C", "C", "C", "C", "C", "C", "C", "C", "C", "C", "C", "C", "C", "C", "C", "C", "C", "C", "C", "C", "C", "C", "C", "C", "C", "C", "C", "C", "C", "C", "C", "C", "C", "C", "C", "C", "C", "C", "C", "C", "C", "C", "C", "C", "C", "C", "C", "C", "C", "C", "C", "C", "C", "C", "C", "C", "C", "C", "C", "C", "C", "C", "C", "C", "C", "C", "H", "H", "H", "H", "H", "H", "Si", "Si", "Ti", "Ti", "Ti", "Ti", "Ti", "Ti", "Si", "Si", "Si", "Si", "Ti", "Ti", "Ti", "Ti", "Si", "Si", "Ti", "Ti", "Ti", "Ti", "Ti", "Ti", "Si", "Si"], "cartesian_positions_angstrom": [[4.938, 3.991, -15.472], [2.424, 1.043, -15.474], [1.163, 6.294, -15.1], [3.68, 6.294, -15.089], [4.941, 1.564, -14.531], [2.42, 3.47, -14.532], [2.431, 0.586, -13.027], [4.931, 4.446, -13.023], [4.955, 7.093, -12.941], [2.406, 5.492, -12.941], [3.8, 6.29, -9.838], [1.244, 6.293, -9.84], [1.236, 1.256, -9.844], [3.8, 1.253, -9.838], [3.779, 3.774, -9.833], [1.248, 3.777, -9.842], [0.811, 6.292, -8.836], [4.225, 1.254, -8.83], [4.225, 3.774, -8.831], [4.224, 6.291, -8.83], [0.81, 1.254, -8.835], [0.812, 3.773, -8.836], [1.166, 5.031, -8.023], [3.872, 5.033, -8.019], [3.872, 7.55, -8.02], [1.167, 2.514, -8.024], [1.166, 7.55, -8.02], [3.869, 2.514, -8.021], [2.518, 5.032, -7.217], [2.517, 2.515, -7.216], [2.518, 7.549, -7.214], [5.036, 7.55, -7.034], [5.038, 5.031, -7.034], [5.038, 2.513, -7.035], [2.52, 3.774, -6.287], [2.52, 1.256, -6.287], [2.522, 6.29, -6.286], [0.002, 3.773, -6.181], [5.036, 1.254, -6.179], [5.038, 6.291, -6.181], [3.764, 3.775, -5.339], [1.276, 3.776, -5.342], [1.277, 1.258, -5.341], [3.764, 6.292, -5.339], [3.762, 1.258, -5.338], [1.277, 6.294, -5.34], [1.274, 2.518, -4.453], [3.762, 2.516, -4.451], [3.763, 5.034, -4.451], [1.272, 5.034, -4.453], [3.763, 7.551, -4.451], [1.273, 7.552, -4.451], [2.518, 0.0, -3.561], [2.518, 2.518, -3.561], [2.518, 5.036, -3.561], [0.0, 0.0, -3.561], [0.0, 2.518, -3.561], [0.0, 5.036, -3.561], [2.518, 1.259, -2.67], [2.518, 3.777, -2.67], [2.518, 6.294, -2.67], [0.0, 1.259, -2.67], [0.0, 3.777, -2.67], [5.036, 6.294, -2.67], [3.777, 6.294, -1.78], [3.777, 1.259, -1.78], [3.777, 3.777, -1.78], [1.259, 6.294, -1.78], [1.259, 1.259, -1.78], [1.259, 3.777, -1.78], [3.777, 7.553, -0.89], [3.777, 2.518, -0.89], [3.777, 5.036, -0.89], [1.259, 7.553, -0.89], [1.259, 2.518, -0.89], [1.259, 5.036, -0.89], [0.0, 5.036, 0.0], [0.0, 0.0, 0.0], [0.0, 2.518, 0.0], [2.518, 5.036, 0.0], [2.518, 0.0, 0.0], [2.518, 2.518, 0.0], [0.0, 6.294, 0.89], [0.0, 1.259, 0.89], [0.0, 3.777, 0.89], [2.518, 6.294, 0.89], [2.518, 1.259, 0.89], [2.518, 3.777, 0.89], [1.259, 3.777, 1.78], [1.259, 6.294, 1.78], [1.259, 1.259, 1.78], [3.777, 3.777, 1.78], [3.777, 6.294, 1.78], [3.777, 1.259, 1.78], [1.259, 5.036, 2.67], [1.259, 7.553, 2.67], [1.259, 2.518, 2.67], [3.777, 5.036, 2.67], [3.777, 7.553, 2.67], [3.777, 2.518, 2.67], [2.518, 2.518, 3.561], [2.518, 5.036, 3.561], [2.518, 0.0, 3.561], [5.036, 2.518, 3.561], [5.036, 5.036, 3.561], [5.036, 0.0, 3.561], [2.516, 3.777, 4.448], [2.517, 6.295, 4.445], [2.518, 1.259, 4.446], [5.036, 6.293, 4.455], [5.035, 3.777, 4.453], [5.035, 1.259, 4.454], [3.763, 3.777, 5.342], [3.763, 6.294, 5.338], [1.27, 3.776, 5.342], [1.273, 6.294, 5.342], [1.273, 1.259, 5.34], [3.763, 1.259, 5.34], [3.761, 5.037, 6.23], [1.272, 2.517, 6.232], [3.76, 2.516, 6.231], [1.271, 7.554, 6.231], [1.273, 5.036, 6.234], [3.758, 7.553, 6.229], [5.033, 2.515, 7.072], [-0.003, 5.037, 7.072], [5.033, 7.554, 7.07], [2.514, 2.518, 7.176], [2.516, 7.555, 7.174], [2.519, 5.038, 7.176], [5.035, 3.776, 7.921], [-0.001, 1.258, 7.923], [5.034, 6.296, 7.922], [2.516, 1.259, 8.102], [2.513, 6.298, 8.101], [2.516, 3.777, 8.1], [3.867, 1.256, 8.905], [1.163, 6.297, 8.908], [1.164, 1.257, 8.91], [3.867, 3.776, 8.908], [3.866, 6.297, 8.907], [1.165, 3.774, 8.909], [4.222, 0.002, 9.719], [4.225, 2.516, 9.716], [0.808, -0.002, 9.724], [4.222, 5.038, 9.716], [0.809, 5.034, 9.716], [0.812, 2.516, 9.718], [3.794, -0.003, 10.725], [3.798, 2.516, 10.726], [1.248, 5.034, 10.721], [1.241, 2.51, 10.725], [3.778, 5.04, 10.718], [1.239, 0.003, 10.729], [2.735, 6.715, 13.814], [0.195, 0.762, 13.814], [0.214, 5.672, 13.898], [2.717, 1.808, 13.9], [2.726, 4.693, 15.407], [0.206, 2.786, 15.407], [1.466, 7.516, 15.965], [3.984, 7.516, 15.972], [2.724, 2.266, 16.349], [0.208, 5.213, 16.348], [2.724, 6.025, 17.728], [0.209, 1.453, 17.728], [3.984, 3.739, 18.101], [1.466, 3.74, 18.101], [2.726, 0.886, 18.673], [0.208, 6.592, 18.673], [2.725, 2.922, 20.252], [0.209, 4.556, 20.252], [2.726, 5.602, 20.252], [0.208, 1.877, 20.252], [2.725, 0.886, 21.831], [0.209, 6.591, 21.832], [3.985, 3.739, 22.402], [1.467, 3.739, 22.403], [0.206, 1.453, 22.776], [2.728, 6.025, 22.776]]}}], "notes_on_the_results": {"notes": ["at hole barriers under 0.59 eV the Fermi level is inside r²SCAN's own valence band, whose holes may hold the barrier up", "the search could add or remove atoms at the chemical potentials given, as if from a reservoir, and the interface energy includes what that gained; had the two crystals been their only source, with pure elements left over, the same cells would give 2.54 J/m², or less if those elements reacted in turn"]}, "run_times": ["structure search with the learned potential PET-MAD (180 atoms): 1,369 s on 16 vCPUs (AMD EPYC).", "r²SCAN relaxation in our DFT code (180 atoms): 314 s on 16 vCPUs (Intel Xeon).", "r²SCAN single point in our DFT code (180 atoms): 888 s on 16 vCPUs (Intel Xeon)."]}